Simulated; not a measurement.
{"formula": "Ca2ZrTiSi2O10", "space_group": "P-1", "property": "point defect", "of": {"defect": "O vacancy", "site": ["O", "2i", 0.2724, 0.3915, 0.1113]}, "method": {"name": "DD-RSH-CAM supercell at one k-point, with the atoms held where r²SCAN left them after a search in PBEsol, and corrected for its size", "program": "Our DFT code for the hybrid's energies, with VASP 6.6.1 for the search and the defect's orbitals, our DFT code for the band gap and the permittivities, and pydefect 0.10.1 for the correction", "known_error": "Seven anion vacancies' levels were 0.2 eV from measured ones on average. Those checks against measurement, and any on this hybrid's levels in the notes, took its energies from VASP, and weren't repeated with our DFT code's, which are used here."}, "notes": ["Charges from +2 to 0 were calculated, in a supercell of 80 atoms whose images lie 10.2 Å apart. There, at one mean-value k-point, away from Γ, VASP relaxed eight defect structures with PBEsol, and then, with r²SCAN, the best at each charge that the defect held. A relaxation stops, often at its first step in the second functional, once it is predicted to gain under 4 meV more in the first or 8 meV in the second, and that gain is counted. One that runs out of steps may have up to 50 meV left. The size correction (after Kumagai and Oba) uses a static permittivity of 12 to 28 by axis. Of three sites it is on the one that is lowest at a charge of +2, by 1.10 and 1.83 eV in PBEsol. Its other charges were started only there, and on another site its levels may differ. Of the five sites that O has, only three were calculated.", "The remaining notes are on the crystal's structure and ground state.", "In a wide-gap oxide of Ti, V, Nb, Ta, Mo or W, the gap in r²SCAN is typically 0 to 15% below the measured edge of absorption, by our tests."], "caution": "Some of these results are doubtful; see the notes after them.", "values": {"host_band_gap_eV": 6.94, "stable_charges": [2, 1, 0], "further_charges_may_be_stable": true, "transition_levels": [{"charges": "+2/+1", "above_valence_band_eV": 4.74, "below_conduction_band_eV": 2.19}, {"charges": "+1/0", "above_valence_band_eV": 5.73, "below_conduction_band_eV": 1.21}]}, "structure": {"cell": {"a": 5.415, "b": 5.583, "c": 7.252, "alpha": 104.26, "beta": 102.65, "gamma": 106.41}, "sites": [["Ca", "2i", 0.3373, 0.6684, 0.7041], ["Zr", "1a", 0, 0, 0], ["Ti", "1b", 0, 0, 0.5], ["Si", "2i", 0.323, 0.6858, 0.2556], ["O", "2i", 0.0876, 0.9294, 0.7379], ["O", "2i", 0.0943, 0.6815, 0.3733], ["O", "2i", 0.2724, 0.3915, 0.1113], ["O", "2i", 0.323, 0.8888, 0.1289], ["O", "2i", 0.3894, 0.2396, 0.5691]], "relaxed_in": "r²SCAN", "starting_structure": "a calculated one from the Materials Project"}, "ground_state": {"method": "r²SCAN", "program": "our DFT code", "energy_above_hull_meV_per_atom": 10, "magnetic_order": "none"}, "notes_on_the_results": {"notes": ["VASP then ran DD-RSH-CAM on four of the defect's structures and on the perfect cell, with the atoms held. Those are the states that were stable in r²SCAN or might become so, and the hybrid hasn't tested any other charge. The valence-band top is the perfect cell's highest level, moved by r²SCAN's step from its k-point to the true top, and the gap of 6.9 eV is DD-RSH-CAM's by our DFT code. DD-RSH-CAM's share of exact exchange falls from 100% at short range to 27% at long range, which is the inverse of the crystal's electronic permittivity, and is half way between at 0.3 Å. Where a band edge is made of d levels whose shell isn't full, DD-RSH-CAM's gap can be far too wide: by 1 to 3 eV in the monoxides from MnO to NiO (Liu et al., 2020, J. Phys.: Condens. Matter 32, 015502). In our tests it is 0.7 eV too wide in TiO₂, whose shell is empty, and in LiCoO₂, whose cobalt has no moment, it is 6.5 eV where HSE06 gives 4.2. Our DFT code then ran each of VASP's DD-RSH-CAM supercells again, with its own PAW files, starting from VASP's spins, and sought no other spin. The hybrid's energies and forces, the potentials for its size corrections and the perfect cell's levels are all our DFT code's. VASP's runs give only the shapes and heights of the defect's orbitals, which decide whether a state counts, and the atoms' shares of the spin.", "As the Fermi level rises through the gap, the defect's charge goes from +2 to +1, then 0. (+2/+1) lies 4.74 eV above the valence-band top and 2.19 eV below the conduction-band bottom. (+1/0) lies 5.73 eV above the valence-band top and 1.21 eV below the conduction-band bottom. No negative state was found to be stable in the gap.", "Counting from the valence-band top, the study from r²SCAN's energies, in HSE06's gap of 5.0 eV, has (+2/+1) at 3.79 eV; (+1/0) unsettled at 4.05 eV. That puts (+2/+1) 1.23 eV below HSE06's conduction-band bottom. That study's energy at a charge of +1 isn't plain r²SCAN's, whose self-interaction tends to spread a carrier. The trapped electron's energy is taken from its orbital, as calculated in the same structure without that carrier.", "At a charge of +2, its nearest Si (at first 1.63 Å away) moves about 0.95 Å outwards. At a charge of +1, with one unpaired electron and 94% of the atoms' spin on one Ti, its nearest Si (at first 1.63 Å away) moves about 0.9 Å outwards. At a charge of 0, its nearest Si (at first 1.63 Å away) moves about 0.2 Å inwards.", "At a charge of +1, DD-RSH-CAM leaves a force of 0.9 eV/Å, net of any in the perfect cell, on an atom, so that state might gain up to some tenths of an eV by relaxing. With self-interaction taken out, the study in r²SCAN traps an electron 1.23 eV from the conduction-band bottom, at a charge of +1. Methods can differ by half an eV or more on such a carrier, even on one structure.", "No run was made at a negative charge, since the search stops where PBEsol shows no level of the defect's own for more electrons, so such a state isn't ruled out."]}, "run_times": {"this_property": ["Our DFT code, r²SCAN DFPT permittivity and Born charges with their ground state (16 atoms, 60 k-points, further k-points of its own for the field's response): 15 s on 16 vCPUs (AMD EPYC).", "Our DFT code, RPA@r²SCAN dielectric matrix at one q-point with its ground state (16 atoms, 4 k-points, 808 empty bands, 150 eV screening cutoff): 24 s on 16 vCPUs (Intel Xeon).", "Our DFT code, DD-RSH-CAM single point (16 atoms, 36 k-points): 77 s on 16 vCPUs (Intel Xeon).", "Our DFT code, DD-RSH-CAM's screened stand-in single point with band energies (16 atoms, 36 k-points, bands at 2 k-points): 1.8 min on 16 vCPUs (Intel Xeon).", "Our DFT code, r²SCAN single point (16 atoms, 60 k-points): 15 s on 4 vCPUs (Intel Xeon).", "Our DFT code, HSE06 single point with band energies (16 atoms, 36 k-points, bands at 2 k-points): 55 s on 16 vCPUs (AMD EPYC).", "Our DFT code, r²SCAN single point with band energies (16 atoms, 120 k-points, bands at 4 k-points): 9 s on 16 vCPUs (AMD EPYC).", "Our DFT code, r²SCAN DFPT Γ-point phonons, permittivity and Born charges with their ground state (16 atoms, 60 k-points, further k-points of its own for the field's response): 39 s on 16 vCPUs (AMD EPYC).", "pydefect, finite-size charge corrections, 22 runs: 2 to 5 s each on 4 vCPUs, summing to 60 s.", "Our DFT code, DD-RSH-CAM single point of a supercell, 5 runs (1 k-point): from 7.6 min (80 atoms) to 23 min (79 atoms, spin-polarised) on 4 vCPUs (Intel Xeon), summing to 64 min.", "Its runs, timed or not, include those on the perfect crystal, and the semilocal search for the defect's structures."]}}